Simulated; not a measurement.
{"formula": "KLiCeBr5", "space_group": "C2/c", "property": "relaxed structure and formation energy", "method": {"name": "r²SCAN+U (U = 1 eV on Ce)", "program": "dft", "known_error": "On oxides and halides of Ce and uranium in our tests, it missed measured formation enthalpies by 0.04 eV per atom on average."}, "notes": ["A learned potential took the relaxation's first steps, and DFT finished it. No distortion of lower symmetry was looked for, except any that an order of spins or orbitals brings, so the crystal may be unstable against one.", "The hull is built from a list of measured and predicted phases of these elements, in the same method. Most of those were relaxed by a learned potential and then loosely by DFT, which in a few left the potential's cell as it was.", "The energies of the metals with a U, and of O₂, F₂ and Cl₂, each have a shift that is fitted to measured formation enthalpies.", "A label such as Br1 counts that element's sites, in the structure's order.", "The formation energy is relative to bcc K, bcc Li, Ce's fitted energy and solid Br₂.", "Our list of phases has no other structure of this formula, so none was compared.", "The electrons with a U may settle in several states, and this is the lowest that a search found in this cell. The moment on Ce is the spin alone, without the orbital moment, which opposes the spin and is usually larger.", "In our tests on UO₂, CeO₂ and CeF₃, the gap in r²SCAN+U was about 1 to 3 eV too narrow (against the measured gaps in Chen and Kaltsoyannis, J. Phys. Chem. C 126, 11426, 2022; Lukens et al., Chemical Science, 2023; and Itoh et al., Journal of Luminescence, 2009).", "r²SCAN+U can choose the wrong magnetic order, or give one to a crystal that really has none."], "caution": "Some of these results are doubtful; see the notes after them.", "values": {"formation_energy_eV_per_atom": -2.034, "energy_above_hull_meV_per_atom": 43, "band_gap_eV": 2.13, "gap_is_direct": true, "least_direct_gap_eV": 2.13, "density_g_per_cm3": 3.36, "volume_Å3_per_atom": 36.23, "magnetic_order": "antiferromagnetic", "kind_of_order_is_decided_in_this_method": false, "net_moment_μB_per_formula_unit": 0.0, "dimensions_of_bonding": 3, "is_polar": false, "nearest_neighbours_Å": {"Li–Br": 2.52, "Ce–Br": 2.91, "K–Br": 3.28}, "neighbours": {"K": "5 Br (2 at 3.28 and 3 at 3.35 Å)", "Li": "4 Br (2 at 2.52 and 2 at 2.56 Å) [LiBr₄ tetrahedron, angles 104 to 116°]", "Ce": "6 Br (2 at 2.91, 2 at 2.92 and 2 at 2.94 Å) [CeBr₆ octahedron, angles 84 to 96°]", "Br1": "2 Ce at 2.94 Å (129° apart) and 1 K at 3.35 Å", "Br2": "1 Li at 2.52 Å, 1 Ce at 2.91 Å and 1 K at 3.28 Å", "Br3": "1 Li at 2.56 Å, 1 Ce at 2.92 Å and 1 K at 3.35 Å"}, "lowest_mixture_of_other_formulas": [{"formula": "K2CeBr5", "space_group": "Pnma", "share_of_atoms": 0.5, "formation_energy_eV_per_atom": -2.16, "structure_is_from": "the Materials Project"}, {"formula": "CeBr3", "space_group": "P6_3/m", "share_of_atoms": 0.25, "formation_energy_eV_per_atom": -2.246, "structure_is_from": "the Materials Project"}, {"formula": "LiBr", "space_group": "P6_3mc", "share_of_atoms": 0.25, "formation_energy_eV_per_atom": -1.743, "structure_is_from": "the Materials Project"}], "energy_above_that_mixture_meV_per_atom": 43}, "structure": {"cell": {"a": 9.283, "b": 12.752, "c": 10.605, "beta": 112.54}, "sites": [["K", "4e", 0, 0.3622, 0.25], ["Li", "4e", 0, 0.6893, 0.25], ["Ce", "4a", 0, 0, 0], ["Br", "4e", 0, 0.0995, 0.25], ["Br", "8f", 0.1287, 0.199, 0.6278], ["Br", "8f", 0.1806, 0.4309, 0.9381]], "relaxed_in": "r²SCAN+U (U = 1 eV on Ce)", "before_relaxation": {"source": "a calculated one from the Alexandria database", "space_group": "C2/c", "cell": {"a": 9.405, "b": 12.888, "c": 10.78, "beta": 113.31}, "sites": [["K", "4e", 0, 0.3574, 0.25], ["Li", "4e", 0, 0.6901, 0.25], ["Ce", "4a", 0, 0, 0], ["Br", "4e", 0, 0.0938, 0.25], ["Br", "8f", 0.1235, 0.199, 0.6244], ["Br", "8f", 0.1819, 0.4334, 0.9321]]}}, "notes_on_the_results": {"notes": ["The lowest orders that were compared lie within 1 meV per magnetic atom of each other, so in this method the crystal would order only below about 10 K, if at all, unless other pairs of spins couple more strongly.", "Through its 4 Br, Li shares corners with 4 Ce. Through its 6 Br, Ce shares corners with 4 Li and 2 Ce (Ce–Br–Ce 129°). That count leaves out K.", "The LiBr in the mixture lies 7 meV per atom below its usual form, which is in space group Fm-3m (COD 9008664).", "The magnetic order is undecided, since the lowest states are too close to rank with confidence.", "Occupations of the f shells' natural orbitals, out of 1 for each spin, with U = 1 eV on Ce: Ce, majority 1.00, 0.04 × 2, 0.03, 0.01 × 3 and minority 0.02 × 3, 0.01 × 3, 0.00.", "The band gap is direct, at the zone-boundary point k = (0.5, 0.5, −0.5). Here k is in the reciprocal axes of the conventional cell."]}, "run_times": {"relaxation_and_ground_state": ["The learned potential PET-MAD, first guess at the structure, which DFT may not use (16 atoms): 8 s on 4 vCPUs (Intel Xeon).", "r²SCAN+U single point, 9 runs (16 atoms): from 53 s (12 k-points, spin-polarised, light settings) to 3.4 min (18 k-points, spin-polarised) on 4 vCPUs (Intel Xeon), summing to 14 min.", "r²SCAN+U single point, 6 runs (spin-polarised, light settings): from 26 s (16 atoms, 18 k-points) to 77 s (32 atoms, 9 k-points) on 16 vCPUs (Intel Xeon), summing to 4.4 min.", "r²SCAN+U search for the lowest filling of the orbitals, 2 runs (16 atoms, 9 k-points, spin-polarised, light settings): 99 s to 2.7 min each on 4 vCPUs (Intel Xeon).", "r²SCAN+U relaxation, 3 runs (16 atoms, spin-polarised): from 3.6 min (84 k-points, 2 steps) to 5.0 min (18 k-points, 9 steps) on 16 vCPUs (Intel Xeon), summing to 13 min.", "r²SCAN+U single point with band energies, 2 runs (16 atoms, 84 k-points, spin-polarised): 1.8 min (bands at 66 k-points) and 2.5 min (bands at 91 k-points) on 16 vCPUs (Intel Xeon).", "Together these used 6.9 vCPU-hours."]}}